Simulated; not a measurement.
{"material": "amorphous Ga₀.₆Ti₀.₄O₁.₀₃N₀.₄₄ on GaN", "family": "amorphous insulators on GaN and silicon carbide", "design": {"channel": "GaN", "host": "Ga", "guest": "Ti", "share": 0.4, "nitrogen": 0.3}, "what": "one periodic stack of amorphous Ga₀.₆Ti₀.₄O₁.₀₃N₀.₄₄ and GaN(0001), with two interfaces", "formula": "Ga150Ti20H18N144O58", "method": "Quenched from the melt with the learned potential PET-MAD, and partly relaxed in r²SCAN with the channel's inner planes held. The barriers use this stack's line-up, HSE06 edges for the channel, and dielectric-dependent PBE0 edges for the vibrating glass. The channel is two mirrored halves, whose backs are capped with hydrogen and face each other across a gap.", "check_against_measurements": {"summary": "Barriers for holes were compared with 18 photoemission values from three groups, mostly of simple oxides on GaN. A change of insulator within one group's values was 0.63 eV off, against 1.03 eV for predicting no change, but among the metal oxides alone it was hardly better than predicting no change. Barriers for electrons failed the same check (1.6 eV off, no better than no change), and oxynitrides, the interface's own dipole and the other properties are unchecked.", "properties": {"barrier for holes": {"bar": "missed, with an error in a change of 0.63 eV, where 0.5 was allowed and predicting no change gives 1.03", "least_change_taken_as_resolved": "0.65 eV"}}, "failed": {"barrier for electrons": "an error in a change of 1.63 eV, against a bar of 0.50 and 1.60 for predicting no change"}}, "known_limit": "Against 12 measured cases on GaN and SiC, ten of this method's conduction edges were within about 0.8 eV, as often high as low. MgO's was about 3 eV too low, and that of an oxide of Al and Ti 1.5 eV too high. So a change in the barrier for electrons between insulators was no better than predicting none.", "caveats": ["By our own rule, a cell is partly crystallised if its cations' strongest Bragg peak is over half a perfect crystal's. Glassy ones have 0.15 to 0.4 of it, and some lie between.", "The hybrid's gaps of these glasses can miss those of real films by about 2 eV either way. Silica's is 9.9 eV against a measured 8.9 (Afanas'ev and Stesmans, 2000), and MgO's barriers on GaN are 2.3 eV for holes and 0.1 for electrons, against a measured 1.2 and 2.8 (Supardan and colleagues, 2019)."], "against_photoemission": "This very pair wasn't compared. In the check's Ga₂O₃ on GaN, the insulator's conduction edge over the channel's valence edge is 0.38 eV below one group's measured value, and the barrier for holes is within 0.1 eV of one group's measured value. Nitrogen moves the valence edge, and this design may miss by another amount.", "quench_ps": 14.4, "partly_crystallised": false, "strongest_bragg_peak_of_the_cations": 0.375, "barriers_ev": {"electrons": 0.753, "holes": 0.016}, "r2scan_gap_at_one_k_point_ev": 1.542, "largest_force_left_ev_angstrom": 0.088, "structure_from_learned_potential": {"lattice_angstrom": [[9.567, 5.524, 0.0], [-9.567, 5.524, 0.0], [0.0, 0.0, 46.199]], "sites_fractional": [["Ga", 0.9994, 0.4972, 0.6083], ["Ga", 0.1661, 0.8305, 0.6059], ["Ga", 0.9997, 0.9983, 0.6061], ["Ga", 0.1668, 0.3303, 0.6079], ["Ga", 0.3336, 0.6681, 0.6076], ["Ga", 0.3309, 0.1663, 0.6068], ["Ga", 0.4996, 0.5026, 0.6064], ["Ga", 0.6689, 0.8339, 0.6059], ["Ga", 0.5031, 0.003, 0.6078], ["Ga", 0.6671, 0.3368, 0.6061], ["Ga", 0.8354, 0.6673, 0.6048], ["Ga", 0.8351, 0.1657, 0.6089], ["N", 0.1653, 0.6624, 0.593], ["N", 0.3352, 0.0004, 0.5941], ["N", 0.1649, 0.1651, 0.5928], ["N", 0.3314, 0.4992, 0.5934], ["N", 0.5013, 0.8355, 0.5938], ["N", 0.4984, 0.3343, 0.5936], ["N", 0.667, 0.6663, 0.5925], ["N", 0.8341, 0.0017, 0.5932], ["N", 0.6696, 0.1689, 0.5943], ["N", 0.8359, 0.5, 0.5931], ["N", 0.0008, 0.8338, 0.5919], ["N", 0.9999, 0.3315, 0.5942], ["Ga", 0.1662, 0.6654, 0.551], ["Ga", 0.3337, 0.0001, 0.5513], ["Ga", 0.1663, 0.1667, 0.5508], ["Ga", 0.3327, 0.4998, 0.5512], ["Ga", 0.4998, 0.8334, 0.5512], ["Ga", 0.4996, 0.3336, 0.551], ["Ga", 0.6665, 0.6665, 0.5505], ["Ga", 0.8337, 0.0008, 0.551], ["Ga", 0.6675, 0.1667, 0.5515], ["Ga", 0.8344, 0.5, 0.5508], ["Ga", 0.0002, 0.8337, 0.5503], ["Ga", 0.0, 0.3331, 0.5517], ["N", 0.0, 0.5, 0.5372], ["N", 0.1667, 0.8333, 0.5372], ["N", 0.0, 0.0, 0.5372], ["N", 0.1667, 0.3333, 0.5372], ["N", 0.3333, 0.6667, 0.5372], ["N", 0.3333, 0.1667, 0.5372], ["N", 0.5, 0.5, 0.5372], ["N", 0.6667, 0.8333, 0.5372], ["N", 0.5, 0.0, 0.5372], ["N", 0.6667, 0.3333, 0.5372], ["N", 0.8333, 0.6667, 0.5372], ["N", 0.8333, 0.1667, 0.5372], ["Ga", 0.0, 0.5, 0.4949], ["Ga", 0.1667, 0.8333, 0.4949], ["Ga", 0.0, 0.0, 0.4949], ["Ga", 0.1667, 0.3333, 0.4949], ["Ga", 0.3333, 0.6667, 0.4949], ["Ga", 0.3333, 0.1667, 0.4949], ["Ga", 0.5, 0.5, 0.4949], ["Ga", 0.6667, 0.8333, 0.4949], ["Ga", 0.5, 0.0, 0.4949], ["Ga", 0.6667, 0.3333, 0.4949], ["Ga", 0.8333, 0.6667, 0.4949], ["Ga", 0.8333, 0.1667, 0.4949], ["N", 0.1667, 0.6667, 0.481], ["N", 0.3333, 1.0, 0.481], ["N", 0.1667, 0.1667, 0.481], ["N", 0.3333, 0.5, 0.481], ["N", 0.5, 0.8333, 0.481], ["N", 0.5, 0.3333, 0.481], ["N", 0.6667, 0.6667, 0.481], ["N", 0.8333, 1.0, 0.481], ["N", 0.6667, 0.1667, 0.481], ["N", 0.8333, 0.5, 0.481], ["N", 0.0, 0.8333, 0.481], ["N", 1.0, 0.3333, 0.481], ["Ga", 0.1667, 0.6667, 0.4387], ["Ga", 0.3333, 1.0, 0.4387], ["Ga", 0.1667, 0.1667, 0.4387], ["Ga", 0.3333, 0.5, 0.4387], ["Ga", 0.5, 0.8333, 0.4387], ["Ga", 0.5, 0.3333, 0.4387], ["Ga", 0.6667, 0.6667, 0.4387], ["Ga", 0.8333, 1.0, 0.4387], ["Ga", 0.6667, 0.1667, 0.4387], ["Ga", 0.8333, 0.5, 0.4387], ["Ga", 0.0, 0.8333, 0.4387], ["Ga", 1.0, 0.3333, 0.4387], ["N", 0.0, 0.5, 0.4248], ["N", 0.1667, 0.8333, 0.4248], ["N", 0.0, 0.0, 0.4248], ["N", 0.1667, 0.3333, 0.4248], ["N", 0.3333, 0.6667, 0.4248], ["N", 0.3333, 0.1667, 0.4248], ["N", 0.5, 0.5, 0.4248], ["N", 0.6667, 0.8333, 0.4248], ["N", 0.5, 0.0, 0.4248], ["N", 0.6667, 0.3333, 0.4248], ["N", 0.8333, 0.6667, 0.4248], ["N", 0.8333, 0.1667, 0.4248], ["Ga", 0.0, 0.5, 0.3825], ["Ga", 0.1667, 0.8333, 0.3825], ["Ga", 0.0, 0.0, 0.3825], ["Ga", 0.1667, 0.3333, 0.3825], ["Ga", 0.3333, 0.6667, 0.3825], ["Ga", 0.3333, 0.1667, 0.3825], ["Ga", 0.5, 0.5, 0.3825], ["Ga", 0.6667, 0.8333, 0.3825], ["Ga", 0.5, 0.0, 0.3825], ["Ga", 0.6667, 0.3333, 0.3825], ["Ga", 0.8333, 0.6667, 0.3825], ["Ga", 0.8333, 0.1667, 0.3825], ["N", 0.1667, 0.6667, 0.3686], ["N", 0.3333, 1.0, 0.3686], ["N", 0.1667, 0.1667, 0.3686], ["N", 0.3333, 0.5, 0.3686], ["N", 0.5, 0.8333, 0.3686], ["N", 0.5, 0.3333, 0.3686], ["N", 0.6667, 0.6667, 0.3686], ["N", 0.8333, 1.0, 0.3686], ["N", 0.6667, 0.1667, 0.3686], ["N", 0.8333, 0.5, 0.3686], ["N", 0.0, 0.8333, 0.3686], ["N", 1.0, 0.3333, 0.3686], ["H", 0.3333, 1.0, 0.3465], ["H", 0.1667, 0.1667, 0.3465], ["H", 0.3333, 0.5, 0.3465], ["H", 0.5, 0.8333, 0.3465], ["H", 0.6667, 0.6667, 0.3465], ["H", 0.6667, 0.1667, 0.3465], ["H", 0.8333, 0.5, 0.3465], ["H", 0.0, 0.8333, 0.3465], ["H", 1.0, 0.3333, 0.3465], ["Ga", 0.992, 0.4952, 0.9979], ["Ga", 0.1644, 0.8283, 0.0], ["Ga", 0.0021, 0.995, 0.0006], ["Ga", 0.1617, 0.3287, 0.9983], ["Ga", 0.3293, 0.6613, 0.998], ["Ga", 0.3371, 0.171, 0.9996], ["Ga", 0.4989, 0.5009, 0.0001], ["Ga", 0.6687, 0.8346, 0.9992], ["Ga", 0.4957, 0.9924, 1.0], ["Ga", 0.6615, 0.3253, 0.0005], ["Ga", 0.8331, 0.666, 0.0019], ["Ga", 0.834, 0.1671, 0.0013], ["N", 0.1635, 0.6605, 0.0129], ["N", 0.3316, 0.9988, 0.0131], ["N", 0.1673, 0.1657, 0.0137], ["N", 0.3293, 0.4964, 0.0129], ["N", 0.4977, 0.8271, 0.0126], ["N", 0.5017, 0.3358, 0.0142], ["N", 0.6649, 0.6678, 0.014], ["N", 0.8344, 0.9982, 0.0138], ["N", 0.6625, 0.1596, 0.014], ["N", 0.8275, 0.4946, 0.0137], ["N", 0.0014, 0.8307, 0.0154], ["N", 0.9999, 0.3346, 0.014], ["Ga", 0.1662, 0.6654, 0.0555], ["Ga", 0.3328, 1.0, 0.0558], ["Ga", 0.167, 0.1671, 0.0559], ["Ga", 0.3324, 0.4995, 0.0555], ["Ga", 0.4996, 0.832, 0.0557], ["Ga", 0.5003, 0.3339, 0.0563], ["Ga", 0.6662, 0.6669, 0.0562], ["Ga", 0.8336, 0.9995, 0.0562], ["Ga", 0.6661, 0.1657, 0.0563], ["Ga", 0.8331, 0.4991, 0.0561], ["Ga", 0.0008, 0.8335, 0.0568], ["Ga", 0.0009, 0.3343, 0.056], ["N", 0.0, 0.5, 0.0701], ["N", 0.1667, 0.8333, 0.0701], ["N", 0.0, 0.0, 0.0701], ["N", 0.1667, 0.3333, 0.0701], ["N", 0.3333, 0.6667, 0.0701], ["N", 0.3333, 0.1667, 0.0701], ["N", 0.5, 0.5, 0.0701], ["N", 0.6667, 0.8333, 0.0701], ["N", 0.5, 0.0, 0.0701], ["N", 0.6667, 0.3333, 0.0701], ["N", 0.8333, 0.6667, 0.0701], ["N", 0.8333, 0.1667, 0.0701], ["Ga", 0.0, 0.5, 0.1124], ["Ga", 0.1667, 0.8333, 0.1124], ["Ga", 0.0, 0.0, 0.1124], ["Ga", 0.1667, 0.3333, 0.1124], ["Ga", 0.3333, 0.6667, 0.1124], ["Ga", 0.3333, 0.1667, 0.1124], ["Ga", 0.5, 0.5, 0.1124], ["Ga", 0.6667, 0.8333, 0.1124], ["Ga", 0.5, 0.0, 0.1124], ["Ga", 0.6667, 0.3333, 0.1124], ["Ga", 0.8333, 0.6667, 0.1124], ["Ga", 0.8333, 0.1667, 0.1124], ["N", 0.1667, 0.6667, 0.1263], ["N", 0.3333, 1.0, 0.1263], ["N", 0.1667, 0.1667, 0.1263], ["N", 0.3333, 0.5, 0.1263], ["N", 0.5, 0.8333, 0.1263], ["N", 0.5, 0.3333, 0.1263], ["N", 0.6667, 0.6667, 0.1263], ["N", 0.8333, 1.0, 0.1263], ["N", 0.6667, 0.1667, 0.1263], ["N", 0.8333, 0.5, 0.1263], ["N", 0.0, 0.8333, 0.1263], ["N", 1.0, 0.3333, 0.1263], ["Ga", 0.1667, 0.6667, 0.1687], ["Ga", 0.3333, 1.0, 0.1687], ["Ga", 0.1667, 0.1667, 0.1687], ["Ga", 0.3333, 0.5, 0.1687], ["Ga", 0.5, 0.8333, 0.1687], ["Ga", 0.5, 0.3333, 0.1687], ["Ga", 0.6667, 0.6667, 0.1687], ["Ga", 0.8333, 1.0, 0.1687], ["Ga", 0.6667, 0.1667, 0.1687], ["Ga", 0.8333, 0.5, 0.1687], ["Ga", 0.0, 0.8333, 0.1687], ["Ga", 1.0, 0.3333, 0.1687], ["N", 0.0, 0.5, 0.1825], ["N", 0.1667, 0.8333, 0.1825], ["N", 0.0, 0.0, 0.1825], ["N", 0.1667, 0.3333, 0.1825], ["N", 0.3333, 0.6667, 0.1825], ["N", 0.3333, 0.1667, 0.1825], ["N", 0.5, 0.5, 0.1825], ["N", 0.6667, 0.8333, 0.1825], ["N", 0.5, 0.0, 0.1825], ["N", 0.6667, 0.3333, 0.1825], ["N", 0.8333, 0.6667, 0.1825], ["N", 0.8333, 0.1667, 0.1825], ["Ga", 0.0, 0.5, 0.2249], ["Ga", 0.1667, 0.8333, 0.2249], ["Ga", 0.0, 0.0, 0.2249], ["Ga", 0.1667, 0.3333, 0.2249], ["Ga", 0.3333, 0.6667, 0.2249], ["Ga", 0.3333, 0.1667, 0.2249], ["Ga", 0.5, 0.5, 0.2249], ["Ga", 0.6667, 0.8333, 0.2249], ["Ga", 0.5, 0.0, 0.2249], ["Ga", 0.6667, 0.3333, 0.2249], ["Ga", 0.8333, 0.6667, 0.2249], ["Ga", 0.8333, 0.1667, 0.2249], ["N", 0.1667, 0.6667, 0.2387], ["N", 0.3333, 1.0, 0.2387], ["N", 0.1667, 0.1667, 0.2387], ["N", 0.3333, 0.5, 0.2387], ["N", 0.5, 0.8333, 0.2387], ["N", 0.5, 0.3333, 0.2387], ["N", 0.6667, 0.6667, 0.2387], ["N", 0.8333, 1.0, 0.2387], ["N", 0.6667, 0.1667, 0.2387], ["N", 0.8333, 0.5, 0.2387], ["N", 0.0, 0.8333, 0.2387], ["N", 1.0, 0.3333, 0.2387], ["H", 0.3333, 1.0, 0.2608], ["H", 0.1667, 0.1667, 0.2608], ["H", 0.3333, 0.5, 0.2608], ["H", 0.5, 0.8333, 0.2608], ["H", 0.6667, 0.6667, 0.2608], ["H", 0.6667, 0.1667, 0.2608], ["H", 0.8333, 0.5, 0.2608], ["H", 0.0, 0.8333, 0.2608], ["H", 1.0, 0.3333, 0.2608], ["N", 0.2994, 0.8121, 0.6944], ["O", 0.6092, 0.7949, 0.7981], ["N", 0.6963, 0.1259, 0.802], ["O", 0.3213, 0.6571, 0.9564], ["Ga", 0.8162, 0.7466, 0.8724], ["O", 0.6774, 0.5498, 0.6932], ["O", 0.8353, 0.3235, 0.9104], ["O", 0.7484, 0.9744, 0.7506], ["N", 0.3507, 0.4831, 0.7476], ["O", 0.3691, 0.6016, 0.8592], ["O", 0.4773, 0.9713, 0.9592], ["Ti", 0.7729, 0.1592, 0.7641], ["Ga", 0.1363, 0.6468, 0.9382], ["O", 0.673, 0.4899, 0.9233], ["Ga", 0.2746, 0.7784, 0.7666], ["N", 0.7449, 0.3254, 0.696], ["Ga", 0.4755, 0.1233, 0.9429], ["Ti", 0.798, 0.489, 0.6762], ["O", 0.8331, 0.824, 0.6895], ["Ga", 0.1767, 0.1562, 0.9453], ["O", 0.3383, 0.3461, 0.693], ["Ga", 0.0115, 0.322, 0.6676], ["Ti", 0.0124, 0.835, 0.6664], ["N", 0.1492, 0.4956, 0.9141], ["Ga", 0.7656, 0.1431, 0.8955], ["O", 0.9922, 0.9786, 0.6465], ["O", 0.3463, 0.7858, 0.9033], ["O", 0.9813, 0.134, 0.6947], ["O", 0.5467, 0.7068, 0.913], ["O", 0.4735, 0.4642, 0.7969], ["O", 0.5182, 0.3545, 0.7417], ["O", 0.6366, 0.6116, 0.8588], ["O", 0.0728, 0.739, 0.9091], ["O", 0.1342, 0.9733, 0.8062], ["N", 0.8388, 0.6929, 0.9616], ["O", 0.8753, 0.6224, 0.7406], ["O", 0.2212, 0.1718, 0.7579], ["Ga", 0.3003, 0.481, 0.9364], ["Ti", 0.2957, 0.9672, 0.709], ["Ti", 0.4594, 0.6204, 0.78], ["O", 0.1625, 0.0885, 0.9071], ["Ga", 0.9585, 0.0844, 0.735], ["O", 0.8513, 0.159, 0.65], ["O", 0.8271, 0.732, 0.7993], ["Ga", 0.4811, 0.3676, 0.9343], ["N", 0.6398, 0.6874, 0.7431], ["N", 0.5846, 0.0054, 0.906], ["O", 0.6269, 0.9135, 0.6932], ["N", 0.3326, 0.6752, 0.649], ["Ga", 0.8591, 0.0186, 0.9454], ["Ti", 0.7814, 0.8493, 0.7818], ["N", 0.1558, 0.3172, 0.9562], ["O", 0.4357, 0.3161, 0.854], ["N", 0.9469, 0.9126, 0.7483], ["O", 0.6121, 0.1059, 0.7399], ["Ti", 0.9965, 0.3313, 0.9344], ["Ga", 0.5973, 0.1869, 0.6708], ["Ga", 0.4807, 0.5646, 0.8831], ["Ga", 0.4436, 0.9519, 0.8773], ["Ga", 0.8262, 0.9888, 0.6712], ["Ga", 0.1279, 0.9845, 0.7653], ["Ga", 0.4631, 0.8481, 0.671], ["N", 0.7229, 0.4423, 0.8206], ["O", 0.979, 0.6553, 0.6875], ["O", 0.0015, 0.6035, 0.7957], ["Ga", 0.3244, 0.0183, 0.8182], ["O", 0.3137, 0.1731, 0.6463], ["N", 0.3734, 0.403, 0.9064], ["N", 0.7795, 0.3438, 0.7606], ["O", 0.3224, 0.6155, 0.8002], ["O", 0.1872, 0.6837, 0.8539], ["Ga", 0.5664, 0.4558, 0.8309], ["O", 0.4611, 0.1926, 0.9065], ["O", 0.1343, 0.6007, 0.7481], ["N", 0.1321, 0.7974, 0.6456], ["N", 0.3574, 0.1935, 0.9582], ["N", 0.452, 0.1798, 0.7977], ["Ga", 0.9448, 0.5228, 0.7597], ["Ga", 0.239, 0.6049, 0.883], ["Ga", 0.0248, 0.0215, 0.8283], ["O", 0.1585, 0.4936, 0.6912], ["O", 0.6653, 0.3461, 0.6461], ["O", 0.5087, 0.8953, 0.8445], ["Ga", 0.1332, 0.8026, 0.8716], ["O", 0.3072, 0.8488, 0.8035], ["Ti", 0.4887, 0.4928, 0.7238], ["O", 0.4366, 0.6136, 0.6987], ["O", 0.1415, 0.8005, 0.9601], ["N", 0.0102, 0.9917, 0.9587], ["O", 0.5021, 0.5422, 0.6463], ["Ti", 0.6379, 0.2745, 0.7319], ["O", 0.1408, 0.1573, 0.8544], ["O", 0.5258, 0.0186, 0.6488], ["O", 0.6408, 0.2871, 0.9598], ["O", 0.2364, 0.9118, 0.748], ["O", 0.6887, 0.8369, 0.6459], ["N", 0.4136, 0.7498, 0.7479], ["Ti", 0.8184, 0.7329, 0.7273], ["Ti", 0.6995, 0.0024, 0.8271], ["Ti", 0.6963, 0.6729, 0.9369], ["N", 0.9209, 0.1341, 0.9112], ["Ti", 0.2125, 0.1942, 0.6732], ["O", 0.9564, 0.227, 0.7537], ["Ga", 0.0143, 0.082, 0.8854], ["O", 0.9518, 0.7168, 0.854], ["N", 0.969, 0.4818, 0.9562], ["Ga", 0.5932, 0.8395, 0.7307], ["Ti", 0.3294, 0.1929, 0.88], ["O", 0.1543, 0.9884, 0.6912], ["N", 0.2999, 0.9891, 0.8614], ["Ti", 0.1503, 0.668, 0.6715], ["O", 0.6836, 0.8571, 0.957], ["Ga", 0.6493, 0.2698, 0.8015], ["Ga", 0.3472, 0.7351, 0.8299], ["Ti", 0.2784, 0.5819, 0.7283], ["Ti", 0.5035, 0.8435, 0.9286], ["N", 0.8408, 0.7851, 0.9117], ["Ga", 0.6791, 0.677, 0.6639], ["O", 0.873, 0.0056, 0.8064], ["O", 0.7775, 0.1154, 0.8566], ["Ti", 0.8815, 0.6176, 0.818], ["O", 0.9863, 0.4729, 0.6495], ["N", 0.1724, 0.3265, 0.6496], ["O", 0.4549, 0.1271, 0.6987], ["O", 0.8266, 0.6628, 0.6452], ["Ga", 0.3912, 0.2822, 0.7756], ["O", 0.8994, 0.9308, 0.8595], ["Ga", 0.7897, 0.4219, 0.9371], ["O", 0.8538, 0.1723, 0.9618], ["Ti", 0.99, 0.8182, 0.9391], ["Ti", 0.3313, 0.511, 0.6665], ["O", 0.4991, 0.5197, 0.9597]]}, "structure_after_r2scan": {"lattice_angstrom": [[9.567, 5.524, 0.0], [-9.567, 5.524, 0.0], [0.0, 0.0, 46.199]], "sites_fractional": [["Ga", 0.9997, 0.497, 0.6088], ["Ga", 0.1647, 0.8301, 0.6069], ["Ga", 0.0014, 0.9996, 0.6056], ["Ga", 0.1668, 0.3306, 0.6084], ["Ga", 0.3333, 0.6691, 0.6083], ["Ga", 0.3329, 0.1679, 0.6067], ["Ga", 0.4998, 0.5041, 0.6071], ["Ga", 0.6695, 0.8357, 0.6062], ["Ga", 0.5029, 0.0043, 0.6083], ["Ga", 0.6673, 0.3378, 0.6066], ["Ga", 0.8352, 0.6677, 0.6053], ["Ga", 0.8345, 0.1661, 0.6088], ["N", 0.1651, 0.663, 0.5933], ["N", 0.3344, 0.0003, 0.5943], ["N", 0.1671, 0.1669, 0.5928], ["N", 0.3317, 0.5004, 0.5938], ["N", 0.5016, 0.8368, 0.5942], ["N", 0.4997, 0.3366, 0.5936], ["N", 0.6671, 0.6677, 0.5928], ["N", 0.8352, 0.0026, 0.5932], ["N", 0.6692, 0.1697, 0.5944], ["N", 0.8364, 0.5007, 0.5934], ["N", 0.0004, 0.8337, 0.5919], ["N", 0.0, 0.3315, 0.5943], ["Ga", 0.1662, 0.6655, 0.5514], ["Ga", 0.3335, 0.9998, 0.5515], ["Ga", 0.1668, 0.1673, 0.5509], ["Ga", 0.3326, 0.4999, 0.5515], ["Ga", 0.4997, 0.8337, 0.5515], ["Ga", 0.4999, 0.3341, 0.5512], ["Ga", 0.6665, 0.6667, 0.5508], ["Ga", 0.8338, 0.0009, 0.551], ["Ga", 0.6673, 0.1668, 0.5516], ["Ga", 0.8345, 0.5001, 0.5511], ["Ga", 0.0003, 0.8335, 0.5504], ["Ga", 0.0002, 0.3332, 0.5518], ["N", 0.0, 0.5, 0.5372], ["N", 0.1667, 0.8333, 0.5372], ["N", 0.0, 0.0, 0.5372], ["N", 0.1667, 0.3333, 0.5372], ["N", 0.3333, 0.6667, 0.5372], ["N", 0.3333, 0.1667, 0.5372], ["N", 0.5, 0.5, 0.5372], ["N", 0.6667, 0.8333, 0.5372], ["N", 0.5, 0.0, 0.5372], ["N", 0.6667, 0.3333, 0.5372], ["N", 0.8333, 0.6667, 0.5372], ["N", 0.8333, 0.1667, 0.5372], ["Ga", 0.0, 0.5, 0.4949], ["Ga", 0.1667, 0.8333, 0.4949], ["Ga", 0.0, 0.0, 0.4949], ["Ga", 0.1667, 0.3333, 0.4949], ["Ga", 0.3333, 0.6667, 0.4949], ["Ga", 0.3333, 0.1667, 0.4949], ["Ga", 0.5, 0.5, 0.4949], ["Ga", 0.6667, 0.8333, 0.4949], ["Ga", 0.5, 0.0, 0.4949], ["Ga", 0.6667, 0.3333, 0.4949], ["Ga", 0.8333, 0.6667, 0.4949], ["Ga", 0.8333, 0.1667, 0.4949], ["N", 0.1667, 0.6667, 0.481], ["N", 0.3333, 1.0, 0.481], ["N", 0.1667, 0.1667, 0.481], ["N", 0.3333, 0.5, 0.481], ["N", 0.5, 0.8333, 0.481], ["N", 0.5, 0.3333, 0.481], ["N", 0.6667, 0.6667, 0.481], ["N", 0.8333, 1.0, 0.481], ["N", 0.6667, 0.1667, 0.481], ["N", 0.8333, 0.5, 0.481], ["N", 0.0, 0.8333, 0.481], ["N", 1.0, 0.3333, 0.481], ["Ga", 0.1667, 0.6667, 0.4387], ["Ga", 0.3333, 1.0, 0.4387], ["Ga", 0.1667, 0.1667, 0.4387], ["Ga", 0.3333, 0.5, 0.4387], ["Ga", 0.5, 0.8333, 0.4387], ["Ga", 0.5, 0.3333, 0.4387], ["Ga", 0.6667, 0.6667, 0.4387], ["Ga", 0.8333, 1.0, 0.4387], ["Ga", 0.6667, 0.1667, 0.4387], ["Ga", 0.8333, 0.5, 0.4387], ["Ga", 0.0, 0.8333, 0.4387], ["Ga", 1.0, 0.3333, 0.4387], ["N", 0.0, 0.5, 0.4248], ["N", 0.1667, 0.8333, 0.4248], ["N", 0.0, 0.0, 0.4248], ["N", 0.1667, 0.3333, 0.4248], ["N", 0.3333, 0.6667, 0.4248], ["N", 0.3333, 0.1667, 0.4248], ["N", 0.5, 0.5, 0.4248], ["N", 0.6667, 0.8333, 0.4248], ["N", 0.5, 0.0, 0.4248], ["N", 0.6667, 0.3333, 0.4248], ["N", 0.8333, 0.6667, 0.4248], ["N", 0.8333, 0.1667, 0.4248], ["Ga", 0.0, 0.5, 0.3825], ["Ga", 0.1667, 0.8333, 0.3825], ["Ga", 0.0, 0.0, 0.3825], ["Ga", 0.1667, 0.3333, 0.3825], ["Ga", 0.3333, 0.6667, 0.3825], ["Ga", 0.3333, 0.1667, 0.3825], ["Ga", 0.5, 0.5, 0.3825], ["Ga", 0.6667, 0.8333, 0.3825], ["Ga", 0.5, 0.0, 0.3825], ["Ga", 0.6667, 0.3333, 0.3825], ["Ga", 0.8333, 0.6667, 0.3825], ["Ga", 0.8333, 0.1667, 0.3825], ["N", 0.1667, 0.6667, 0.3686], ["N", 0.3333, 1.0, 0.3686], ["N", 0.1667, 0.1667, 0.3686], ["N", 0.3333, 0.5, 0.3686], ["N", 0.5, 0.8333, 0.3686], ["N", 0.5, 0.3333, 0.3686], ["N", 0.6667, 0.6667, 0.3686], ["N", 0.8333, 1.0, 0.3686], ["N", 0.6667, 0.1667, 0.3686], ["N", 0.8333, 0.5, 0.3686], ["N", 0.0, 0.8333, 0.3686], ["N", 1.0, 0.3333, 0.3686], ["H", 0.3333, 1.0, 0.3465], ["H", 0.1667, 0.1667, 0.3465], ["H", 0.3333, 0.5, 0.3465], ["H", 0.5, 0.8333, 0.3465], ["H", 0.6667, 0.6667, 0.3465], ["H", 0.6667, 0.1667, 0.3465], ["H", 0.8333, 0.5, 0.3465], ["H", 0.0, 0.8333, 0.3465], ["H", 1.0, 0.3333, 0.3465], ["Ga", 0.9915, 0.4969, 0.9983], ["Ga", 0.1649, 0.8295, 0.9995], ["Ga", 0.0033, 0.9982, 0.0007], ["Ga", 0.1628, 0.331, 0.9985], ["Ga", 0.3355, 0.6653, 0.9988], ["Ga", 0.3386, 0.1716, 0.9983], ["Ga", 0.5027, 0.5026, 0.0006], ["Ga", 0.6692, 0.8374, 0.9998], ["Ga", 0.4956, 0.9938, 0.0004], ["Ga", 0.661, 0.3256, 0.9999], ["Ga", 0.8331, 0.6687, 0.0017], ["Ga", 0.8347, 0.1693, 0.0021], ["N", 0.1659, 0.6621, 0.0124], ["N", 0.3308, 0.9996, 0.0131], ["N", 0.1694, 0.1683, 0.0135], ["N", 0.3317, 0.4979, 0.013], ["N", 0.4998, 0.8302, 0.0138], ["N", 0.5019, 0.3355, 0.0142], ["N", 0.6667, 0.6711, 0.0145], ["N", 0.8359, 0.001, 0.0141], ["N", 0.6631, 0.1616, 0.0141], ["N", 0.8268, 0.4964, 0.0136], ["N", 0.0024, 0.8327, 0.0151], ["N", 0.0011, 0.3372, 0.0142], ["Ga", 0.1665, 0.6657, 0.0553], ["Ga", 0.3324, 0.0002, 0.0556], ["Ga", 0.1676, 0.1674, 0.0556], ["Ga", 0.3326, 0.4995, 0.0555], ["Ga", 0.5, 0.8326, 0.0561], ["Ga", 0.5002, 0.3334, 0.0561], ["Ga", 0.6665, 0.6675, 0.0564], ["Ga", 0.8337, 0.9997, 0.0563], ["Ga", 0.6659, 0.166, 0.0563], ["Ga", 0.8325, 0.4992, 0.0559], ["Ga", 0.0008, 0.8337, 0.0566], ["Ga", 0.0012, 0.3347, 0.0561], ["N", 0.0, 0.5, 0.0701], ["N", 0.1667, 0.8333, 0.0701], ["N", 0.0, 0.0, 0.0701], ["N", 0.1667, 0.3333, 0.0701], ["N", 0.3333, 0.6667, 0.0701], ["N", 0.3333, 0.1667, 0.0701], ["N", 0.5, 0.5, 0.0701], ["N", 0.6667, 0.8333, 0.0701], ["N", 0.5, 0.0, 0.0701], ["N", 0.6667, 0.3333, 0.0701], ["N", 0.8333, 0.6667, 0.0701], ["N", 0.8333, 0.1667, 0.0701], ["Ga", 0.0, 0.5, 0.1124], ["Ga", 0.1667, 0.8333, 0.1124], ["Ga", 0.0, 0.0, 0.1124], ["Ga", 0.1667, 0.3333, 0.1124], ["Ga", 0.3333, 0.6667, 0.1124], ["Ga", 0.3333, 0.1667, 0.1124], ["Ga", 0.5, 0.5, 0.1124], ["Ga", 0.6667, 0.8333, 0.1124], ["Ga", 0.5, 0.0, 0.1124], ["Ga", 0.6667, 0.3333, 0.1124], ["Ga", 0.8333, 0.6667, 0.1124], ["Ga", 0.8333, 0.1667, 0.1124], ["N", 0.1667, 0.6667, 0.1263], ["N", 0.3333, 1.0, 0.1263], ["N", 0.1667, 0.1667, 0.1263], ["N", 0.3333, 0.5, 0.1263], ["N", 0.5, 0.8333, 0.1263], ["N", 0.5, 0.3333, 0.1263], ["N", 0.6667, 0.6667, 0.1263], ["N", 0.8333, 1.0, 0.1263], ["N", 0.6667, 0.1667, 0.1263], ["N", 0.8333, 0.5, 0.1263], ["N", 0.0, 0.8333, 0.1263], ["N", 1.0, 0.3333, 0.1263], ["Ga", 0.1667, 0.6667, 0.1687], ["Ga", 0.3333, 1.0, 0.1687], ["Ga", 0.1667, 0.1667, 0.1687], ["Ga", 0.3333, 0.5, 0.1687], ["Ga", 0.5, 0.8333, 0.1687], ["Ga", 0.5, 0.3333, 0.1687], ["Ga", 0.6667, 0.6667, 0.1687], ["Ga", 0.8333, 1.0, 0.1687], ["Ga", 0.6667, 0.1667, 0.1687], ["Ga", 0.8333, 0.5, 0.1687], ["Ga", 0.0, 0.8333, 0.1687], ["Ga", 1.0, 0.3333, 0.1687], ["N", 0.0, 0.5, 0.1825], ["N", 0.1667, 0.8333, 0.1825], ["N", 0.0, 0.0, 0.1825], ["N", 0.1667, 0.3333, 0.1825], ["N", 0.3333, 0.6667, 0.1825], ["N", 0.3333, 0.1667, 0.1825], ["N", 0.5, 0.5, 0.1825], ["N", 0.6667, 0.8333, 0.1825], ["N", 0.5, 0.0, 0.1825], ["N", 0.6667, 0.3333, 0.1825], ["N", 0.8333, 0.6667, 0.1825], ["N", 0.8333, 0.1667, 0.1825], ["Ga", 0.0, 0.5, 0.2249], ["Ga", 0.1667, 0.8333, 0.2249], ["Ga", 0.0, 0.0, 0.2249], ["Ga", 0.1667, 0.3333, 0.2249], ["Ga", 0.3333, 0.6667, 0.2249], ["Ga", 0.3333, 0.1667, 0.2249], ["Ga", 0.5, 0.5, 0.2249], ["Ga", 0.6667, 0.8333, 0.2249], ["Ga", 0.5, 0.0, 0.2249], ["Ga", 0.6667, 0.3333, 0.2249], ["Ga", 0.8333, 0.6667, 0.2249], ["Ga", 0.8333, 0.1667, 0.2249], ["N", 0.1667, 0.6667, 0.2387], ["N", 0.3333, 1.0, 0.2387], ["N", 0.1667, 0.1667, 0.2387], ["N", 0.3333, 0.5, 0.2387], ["N", 0.5, 0.8333, 0.2387], ["N", 0.5, 0.3333, 0.2387], ["N", 0.6667, 0.6667, 0.2387], ["N", 0.8333, 1.0, 0.2387], ["N", 0.6667, 0.1667, 0.2387], ["N", 0.8333, 0.5, 0.2387], ["N", 0.0, 0.8333, 0.2387], ["N", 1.0, 0.3333, 0.2387], ["H", 0.3333, 1.0, 0.2608], ["H", 0.1667, 0.1667, 0.2608], ["H", 0.3333, 0.5, 0.2608], ["H", 0.5, 0.8333, 0.2608], ["H", 0.6667, 0.6667, 0.2608], ["H", 0.6667, 0.1667, 0.2608], ["H", 0.8333, 0.5, 0.2608], ["H", 0.0, 0.8333, 0.2608], ["H", 1.0, 0.3333, 0.2608], ["N", 0.2915, 0.8106, 0.6955], ["O", 0.6001, 0.7966, 0.7987], ["N", 0.691, 0.1324, 0.8036], ["O", 0.3561, 0.6701, 0.9575], ["Ga", 0.8097, 0.7545, 0.8729], ["O", 0.6769, 0.5573, 0.6939], ["O", 0.8372, 0.3322, 0.9103], ["O", 0.7393, 0.9796, 0.7513], ["N", 0.3444, 0.4838, 0.7482], ["O", 0.3638, 0.6104, 0.8602], ["O", 0.4713, 0.9647, 0.9609], ["Ti", 0.7667, 0.1652, 0.7655], ["Ga", 0.1039, 0.6438, 0.9362], ["O", 0.6715, 0.4922, 0.922], ["Ga", 0.2673, 0.7802, 0.7675], ["N", 0.7379, 0.3297, 0.6971], ["Ga", 0.4883, 0.1205, 0.9385], ["Ti", 0.7935, 0.4918, 0.6768], ["O", 0.8342, 0.8316, 0.6892], ["Ga", 0.1781, 0.1608, 0.9449], ["O", 0.3408, 0.3477, 0.6932], ["Ga", 0.0083, 0.315, 0.6686], ["Ti", 0.0124, 0.8467, 0.6664], ["N", 0.1447, 0.5115, 0.9164], ["Ga", 0.7518, 0.1479, 0.8969], ["O", 0.0093, 0.9869, 0.6456], ["O", 0.3493, 0.7923, 0.904], ["O", 0.9582, 0.1358, 0.6957], ["O", 0.5532, 0.725, 0.913], ["O", 0.4682, 0.4716, 0.7973], ["O", 0.5153, 0.3613, 0.7428], ["O", 0.6316, 0.6189, 0.8595], ["O", 0.0655, 0.7498, 0.9083], ["O", 0.1267, 0.9775, 0.8064], ["N", 0.8368, 0.697, 0.9616], ["O", 0.8722, 0.6299, 0.7417], ["O", 0.2163, 0.1765, 0.7584], ["Ga", 0.2923, 0.4894, 0.9365], ["Ti", 0.2915, 0.9679, 0.7099], ["Ti", 0.451, 0.6262, 0.7813], ["O", 0.1563, 0.0989, 0.9062], ["Ga", 0.9447, 0.0864, 0.7358], ["O", 0.8455, 0.1587, 0.6496], ["O", 0.8191, 0.7368, 0.7996], ["Ga", 0.4749, 0.3665, 0.9331], ["N", 0.6361, 0.6942, 0.7433], ["N", 0.5665, 0.0364, 0.9099], ["O", 0.6177, 0.9152, 0.6937], ["N", 0.3304, 0.6755, 0.6495], ["Ga", 0.8546, 0.0189, 0.9454], ["Ti", 0.7732, 0.8525, 0.7821], ["N", 0.154, 0.3226, 0.9563], ["O", 0.4227, 0.3263, 0.8541], ["N", 0.9396, 0.9183, 0.7488], ["O", 0.6044, 0.1112, 0.7417], ["Ti", 0.9887, 0.3291, 0.9354], ["Ga", 0.5897, 0.1906, 0.6713], ["Ga", 0.4779, 0.5754, 0.8836], ["Ga", 0.4393, 0.9609, 0.8785], ["Ga", 0.8024, 0.9908, 0.6736], ["Ga", 0.1212, 0.9898, 0.7655], ["Ga", 0.4513, 0.8483, 0.6713], ["N", 0.7165, 0.4481, 0.8219], ["O", 0.9747, 0.6504, 0.6886], ["O", 0.9962, 0.6098, 0.7965], ["Ga", 0.3174, 0.0236, 0.8179], ["O", 0.3296, 0.1809, 0.6464], ["N", 0.3739, 0.4248, 0.9086], ["N", 0.773, 0.35, 0.7622], ["O", 0.3137, 0.6195, 0.8014], ["O", 0.1826, 0.6922, 0.8551], ["Ga", 0.5593, 0.4619, 0.8316], ["O", 0.4511, 0.2106, 0.9049], ["O", 0.1292, 0.6023, 0.7492], ["N", 0.1258, 0.7946, 0.6464], ["N", 0.3579, 0.1908, 0.9569], ["N", 0.4458, 0.188, 0.7988], ["Ga", 0.9402, 0.5276, 0.7606], ["Ga", 0.2333, 0.6116, 0.884], ["Ga", 0.0161, 0.0266, 0.8279], ["O", 0.1561, 0.4934, 0.6919], ["O", 0.6637, 0.3483, 0.6465], ["O", 0.503, 0.9022, 0.846], ["Ga", 0.1259, 0.8114, 0.8705], ["O", 0.3031, 0.8547, 0.8042], ["Ti", 0.4848, 0.4974, 0.7246], ["O", 0.4297, 0.6143, 0.6996], ["O", 0.1337, 0.7984, 0.9599], ["N", 0.0094, 0.9994, 0.959], ["O", 0.5013, 0.545, 0.6469], ["Ti", 0.6331, 0.2802, 0.7332], ["O", 0.1312, 0.1626, 0.8538], ["O", 0.5203, 0.0206, 0.6494], ["O", 0.6389, 0.2847, 0.9595], ["O", 0.2285, 0.9135, 0.7485], ["O", 0.6898, 0.8415, 0.6462], ["N", 0.407, 0.7523, 0.749], ["Ti", 0.8144, 0.7379, 0.7275], ["Ti", 0.6933, 0.0072, 0.8283], ["Ti", 0.69, 0.6678, 0.9373], ["N", 0.9102, 0.137, 0.9117], ["Ti", 0.2235, 0.1976, 0.6726], ["O", 0.9497, 0.2304, 0.7554], ["Ga", 0.0054, 0.0899, 0.8849], ["O", 0.9441, 0.724, 0.8541], ["N", 0.9576, 0.4808, 0.957], ["Ga", 0.5853, 0.8419, 0.7318], ["Ti", 0.3183, 0.1889, 0.878], ["O", 0.1541, 0.9951, 0.6916], ["N", 0.2935, 0.9963, 0.8615], ["Ti", 0.1376, 0.6632, 0.6724], ["O", 0.6821, 0.8625, 0.9583], ["Ga", 0.6428, 0.2764, 0.8022], ["Ga", 0.3422, 0.7414, 0.831], ["Ti", 0.2728, 0.5834, 0.7288], ["Ti", 0.4874, 0.8311, 0.932], ["N", 0.8381, 0.7949, 0.9123], ["Ga", 0.6795, 0.6807, 0.6639], ["O", 0.8632, 0.0093, 0.8066], ["O", 0.7662, 0.1159, 0.8584], ["Ti", 0.8744, 0.6231, 0.8184], ["O", 0.9893, 0.4721, 0.6498], ["N", 0.1723, 0.3255, 0.6502], ["O", 0.4496, 0.128, 0.6995], ["O", 0.8253, 0.6656, 0.6455], ["Ga", 0.3847, 0.289, 0.7763], ["O", 0.8913, 0.9376, 0.8596], ["Ga", 0.7822, 0.4218, 0.9368], ["O", 0.8557, 0.1783, 0.9626], ["Ti", 0.9839, 0.8265, 0.9386], ["Ti", 0.3293, 0.5139, 0.6671], ["O", 0.5198, 0.5245, 0.961]]}, "definitions": "The barrier for holes is the channel's valence edge less the insulator's, and that for electrons is the insulator's conduction edge less the channel's. By our own rule, the glass's valence edge passes over one filled level for every 20 anions, which in oxides usually puts it 0.2 to 0.7 eV under the highest, and with nitrogen can put it further. Its conduction edge passes over up to as many empty levels that are spread over fewer than ten atoms.", "run_times": ["r²SCAN and HSE06 on the channel's crystal (4 atoms): 11 s on 16 vCPUs (Intel Xeon).", "melt, quench and vibrations of the glass with PET-MAD, 6 runs (119 atoms): 2,695 to 4,196 s each on 4 vCPUs (AMD EPYC).", "r²SCAN relaxation of the glass in the DFT code, 6 runs (119 atoms): 353 to 992 s each on 16 vCPUs (Intel Xeon).", "levels of the glass in the DFT code, once with HSE06 and twice with dielectric-dependent PBE0, 6 runs (119 atoms): 657 to 933 s each on 16 vCPUs (Intel Xeon).", "melt and quench of the insulator on the channel with PET-MAD, 10 runs (300 atoms): 1,339 to 2,531 s each on 16 vCPUs (AMD EPYC).", "r²SCAN relaxation of the stack in the DFT code, 10 runs (390 atoms): 458 to 1,403 s each on 16 vCPUs (Intel Xeon)."]}